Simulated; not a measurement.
{"material": "amorphous As₄₅S₅₅", "nominal_atomic_percent": {"As": 45.0, "S": 55.0}, "how_its_cells_were_made": "A learned potential (a NEP) cooled 6 melts of about 100 atoms (starting temperature 1200 K) at 0.7 K/ps, under 0.3 GPa, and another, PET-MAD, annealed them. VASP, in r²SCAN+rVV10 without spin, then relaxed each glass's atoms and volume at 0 K. The melts were cooled under a load, which was chosen to bring six trial glasses near their measured densities. So fast a quench leaves more disorder than a real glass has, and the composition may really crystallise or unmix.", "cell": "Number 5 of 6. One cell's values scatter about the glass's.", "atoms_in_the_cell": {"As": 44, "S": 54}, "structure": {"method": "A learned potential's quench, last relaxed in r²SCAN+rVV10 by our DFT code.", "cubic_cell_side_angstrom": 13.73, "positions_angstrom": {"As": [[6.05, 13.38, 8.93], [10.41, 1.58, 0.6], [4.63, 7.97, 0.34], [4.85, 9.57, 5.21], [8.49, 6.14, 8.87], [3.47, 0.16, 7.14], [10.75, 11.87, 3.83], [11.5, 9.65, 11.19], [3.42, 4.37, 4.12], [5.53, 5.3, 10.21], [7.39, 10.7, 2.92], [9.52, 9.39, 8.28], [6.62, 2.44, 2.61], [0.46, 11.47, 3.12], [11.47, 3.35, 11.31], [10.93, 2.23, 5.98], [1.02, 10.23, 9.92], [1.8, 0.87, 3.66], [8.77, 12.6, 0.52], [8.87, 6.86, 2.74], [0.45, 1.7, 6.95], [1.72, 6.16, 7.77], [0.26, 8.14, 0.26], [4.81, 11.42, 11.48], [6.82, 8.87, 13.17], [2.58, 3.35, 12.62], [10.73, 5.05, 0.48], [13.32, 6.99, 8.72], [0.83, 1.02, 0.67], [11.31, 7.32, 4.83], [12.45, 11.18, 9.41], [0.7, 6.37, 5.47], [2.59, 10.54, 0.09], [11.75, 8.32, 1.38], [1.34, 9.82, 7.51], [10.51, 13.71, 10.92], [8.54, 0.23, 5.31], [1.84, 9.44, 3.75], [8.4, 11.07, 9.85], [5.9, 2.76, 5.73], [5.75, 7.18, 4.83], [1.98, 3.16, 9.6], [7.49, 6.5, 11.17], [6.13, 4.51, 13.47]], "S": [[10.37, 2.05, 9.86], [3.66, 6.65, 4.21], [4.83, 1.51, 8.41], [12.55, 10.52, 4.37], [3.92, 3.77, 6.25], [2.83, 8.11, 7.66], [10.54, 8.12, 9.86], [9.55, 10.68, 11.74], [2.93, 12.28, 12.41], [10.97, 13.12, 0.89], [9.02, 1.68, 7.02], [1.14, 3.27, 0.68], [13.15, 8.7, 7.25], [1.51, 0.16, 8.28], [6.03, 10.99, 13.38], [12.26, 0.51, 6.73], [12.03, 1.64, 12.71], [13.46, 1.05, 2.68], [9.55, 10.04, 3.04], [5.76, 3.41, 11.51], [1.17, 4.43, 4.37], [6.84, 4.71, 8.38], [4.34, 12.04, 8.16], [0.32, 10.36, 13.49], [1.5, 12.65, 4.78], [6.65, 7.39, 2.74], [10.54, 7.19, 13.5], [6.77, 10.74, 5.11], [5.73, 13.48, 11.18], [1.66, 4.84, 11.09], [6.55, 8.53, 10.96], [2.69, 0.11, 1.71], [7.79, 12.95, 2.61], [5.02, 3.03, 1.08], [4.37, 5.95, 13.03], [8.92, 4.76, 1.85], [9.61, 4.05, 12.48], [7.71, 8.04, 7.89], [9.82, 12.11, 5.87], [3.93, 10.21, 3.25], [12.31, 5.58, 5.88], [10.06, 1.33, 4.04], [3.3, 8.85, 12.45], [5.24, 1.31, 4.04], [6.65, 4.19, 4.1], [12.11, 6.58, 2.78], [1.88, 1.62, 11.29], [8.41, 0.97, 13.41], [9.22, 6.39, 4.91], [1.64, 7.95, 2.01], [13.61, 3.14, 8.65], [0.46, 8.12, 10.49], [12.69, 12.95, 10.76], [9.63, 12.78, 9.02]]}}, "density": {"method": "The volume that VASP's r²SCAN+rVV10 gave after the learned potential's quench.", "known_error": "It was about 4% under the measured density in 32 chalcogenide glasses and films.", "g_per_cm3": 3.23}, "thermal_conductivity": {"method": "Calculated by the harmonic theory of Allen and Feldman, in r²SCAN+rVV10 without spin, by our plane-wave PAW DFT code. That relaxed the cell's atoms again at its volume, to 0.003 eV/Å, and found its force constants by perturbation theory, at 300 eV and Γ. They were interpolated to 4×4×4 wavevectors, with the long-ranged forces of the Born charges. A mode's diffusivity sums its couplings to the others by the heat flux, and we gave that sum's delta function a Gaussian's standard deviation of 0.57 meV, which is four spacings of the lower half of the modes. The modes have Bose–Einstein statistics, and the structure is frozen at every temperature. Anharmonicity, the long free paths of sound waves, any electrons' heat and a film's interfaces are left out.", "known_error": "It usually reads low, and it failed its check on changes. For about 35 chalcogenide glasses and films at room temperature, it gave a median of about 0.75 of the measured value, and 0.6 to 1.15 for eight in ten. Most bulk selenides read about 0.7, as did Ge₂Sb₂Te₅, the best-measured film, while one laboratory's films and two Te-rich glasses mostly read high. It followed the changes among bulk Ge–Ga–Se glasses, but among like tellurides it did worse than assuming none. Other temperatures are unchecked, and many such glasses soften or crystallise below 600 K.", "at_300_k_w_per_m_k": 0.181, "along_x_y_and_z_at_300_k_w_per_m_k": [0.203, 0.169, 0.173], "by_temperature_w_per_m_k": {"100 K": 0.144, "150 K": 0.162, "200 K": 0.172, "250 K": 0.178, "300 K": 0.181, "400 K": 0.185, "500 K": 0.187, "600 K": 0.188}}, "dielectric_response": {"method": "Perturbation theory in r²SCAN+rVV10 by our DFT code, on one shifted k-point, with the ions' part from the harmonic modes at Γ. One soft mode can dominate that part in a cell.", "known_error": "These weren't checked against measurements, and defect levels in a quenched cell's gap can inflate them. In 99 chalcogenide cells the electronic constant was a median 6% above that of a method in VASP, and the static one 9%.", "electronic_dielectric_constant": 6.3, "static_dielectric_constant": 8.91, "mean_born_charges_e": {"As": 1.62, "S": -1.32}}, "run_times": ["r²SCAN+rVV10 relaxation, perturbation theory with a field and Allen–Feldman sums in our DFT code (98 atoms): 547 s on 16 vCPUs (AMD EPYC)."]}